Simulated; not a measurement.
{"formula": "SrCuHg2F8", "space_group": "P-1", "property": "orbital make-up of the electronic states", "method": {"name": "r²SCAN+U (U = 3 eV on Cu), with Löwdin's projections of the states", "program": "our DFT code", "known_error": "In our tests on eleven compounds of Cr to Ni, VASP's U, which acts on other orbitals than our DFT code's, gave the d states 1 to 9 points more of the valence edge, in one made the lowest empty state another band's, and moved the d states' centre up by up to 0.4 eV and the anion's p down by up to 0.6 in the five where those were compared, while another choice of orbitals often changes a share by 10 to 60% of itself."}, "notes": ["Our DFT code projects the states on free atoms' orbitals, made orthogonal by Löwdin's method, and our own script averages over energy, so counts and shares are approximate.", "A shell's centre is the mean energy of the middle 80% of its filled states, over all its element's atoms, and its marks are the means around their 10% and 90% points. Its count includes its share of the bonds, so a formally empty shell has one too.", "What a shell has below the lowest energy that is counted, as in the 2s bands of N, O and F, is left out, so its count can be short.", "Energies are from the valence-band top, and states are counted down to −12 eV, or −17 for Hg 5d. A shell may have gaps between its marks, so its centre is a mean and needn't be a level. Weight in a distant band can pull a mark far out, and the centre too.", "The U lowers the filled states of the shell that it acts on and raises the empty ones, so these figures depend on its size.", "The shares of the highest filled and the lowest empty state are means over any states that are degenerate with them. Those within 0.3 eV can differ, since a flatter band nearby can outweigh that state.", "The empty d shell of Sr is projected on for the shares, and not for the counts.", "The d shell of Sr is wide enough to take in part of the neighbours' states, so its weight in the filled states can be too high.", "These states are calculated without spin–orbit coupling, which would split Hg 5d.", "The remaining notes are on the crystal's structure and ground state.", "In our tests on five chlorides and bromides, the gap in r²SCAN with a U was up to 1.5 eV too narrow. We have tested no fluoride, whose gap may be several eV too narrow.", "r²SCAN+U can choose the wrong magnetic order, or give one to a crystal that really has none."], "caution": "Some of these results are doubtful; see the notes after them.", "structure": {"cell": {"a": 3.995, "b": 5.516, "c": 7.837, "alpha": 85.15, "beta": 88.79, "gamma": 86.13}, "sites": [["Sr", "1a", 0, 0, 0], ["Cu", "1b", 0, 0, 0.5], ["Hg", "2i", 0.4794, 0.4749, 0.2618], ["F", "2i", 0.045, 0.3274, 0.7605], ["F", "2i", 0.0688, 0.1651, 0.2843], ["F", "2i", 0.3908, 0.7706, 0.4819], ["F", "2i", 0.5048, 0.7442, 0.9803]], "relaxed_in": "r²SCAN+U (U = 3 eV on Cu)", "starting_structure": "a calculated one from the Alexandria database"}, "values": {"filled_shells": {"Cu 3d": {"electrons_per_atom": 9.1, "centre_eV": -2.52, "lower_mark_eV": -4.9, "upper_mark_eV": -0.8}, "Hg 5d": {"electrons_per_atom": 9.9, "centre_eV": -3.53, "lower_mark_eV": -4.8, "upper_mark_eV": -0.9}, "F 2p": {"electrons_per_atom": 5.7, "centre_eV": -2.21, "lower_mark_eV": -4.5, "upper_mark_eV": -0.7}}, "shares_within_0.3_eV_of_the_valence_band_top_percent": {"F 2p": 67, "Hg 5d": 19, "Cu 3d": 12, "the rest": 1}, "shares_within_0.3_eV_of_the_conduction_band_bottom_percent": {"F 2p": 12, "Cu 3d": 8, "Sr 4d": 1, "Hg 5d": 1, "the rest": 79}, "shares_of_the_highest_filled_state_percent": {"F 2p": 69, "Hg 5d": 15, "Cu 3d": 15, "the rest": 1}, "shares_of_the_lowest_empty_state_percent": {"F 2p": 9, "Cu 3d": 7, "Sr 4d": 1, "Hg 5d": 1, "the rest": 83}, "other_spins_edge_below_the_valence_band_top_eV": 0.21, "other_spins_edge_above_the_conduction_band_bottom_eV": 0.06, "top_and_bottom_have_opposite_spins": true}, "ground_state": {"method": "r²SCAN+U", "program": "our DFT code", "energy_above_hull_meV_per_atom": 40, "magnetic_order": "ferromagnetic", "kind_of_order_is_decided_in_this_method": false}, "notes_on_the_results": {"notes": ["The rest of the states lies in shells that aren't named, such as most elements' outer s, or in no orbital, as between the atoms. At the conduction-band bottom it is so large that the named shells are a poor description. Most metals' empty p shells aren't projected on, so their neighbours' counts and shares take in part of that weight.", "The remaining notes are on the crystal's structure and ground state.", "The magnetic order is undecided, since the lowest states are too close to rank with confidence.", "The gap depends on the order: in r²SCAN+U and on the same k-points, another state, with opposed spins and no net moment, has a gap that is 0.09 eV wider.", "The electrons with a U may settle in several states, and this is the lowest that a search found in this cell."]}, "run_times": {"this_property": ["Our DFT code, r²SCAN+U single point with density of states, 2 runs (12 atoms, 140 k-points, 980-point k-mesh for the density of states, spin-polarised): 39 s to 1.8 min each on 16 vCPUs.", "Of these, the runs added for the analysis of the shells (methods run: r²SCAN+U) used 29 vCPU-minutes.", "Of these, the runs added for the analysis of the band edges (methods run: r²SCAN+U) used 10 vCPU-minutes.", "A calculation may also rest on runs that weren't added for it."]}}